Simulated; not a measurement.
{"formula": "C4H7ClN2Na2O4S", "space_group": "Imma", "property": "point defect", "of": {"defect": "O vacancy", "site": ["O", "8h", 0, 0.0812, 0.6475]}, "method": {"name": "HSE06 supercell at one k-point, with the atoms held where r²SCAN+rVV10 left them after a search in PBEsol, and corrected for its size", "program": "VASP 6.6.1, with our DFT code for the band gap and the permittivities, and pydefect 0.10.1 for the correction", "known_error": "Seven anion vacancies' levels were 0.5 eV from measured ones on average."}, "notes": ["Charges from +2 to −2 were calculated, in a supercell of 84 atoms whose images lie 10.0 Å apart. There, at one mean-value k-point, away from Γ, VASP relaxed 14 defect structures with PBEsol, and then, with r²SCAN+rVV10, the best at each charge that the defect held. A relaxation stops, often at its first step in the second functional, once it is predicted to gain under 4 meV more in the first or 8 meV in the second, and that gain is counted. One that runs out of steps may have up to 50 meV left. The size correction (after Kumagai and Oba) uses a static permittivity of 3.9 to 5.4 by axis. Of two sites it is on the one that is lowest at a charge of 0, by 0.82 eV in PBEsol. Its other charges were started only there, and on another site its levels may differ.", "VASP then ran HSE06 on one of the defect's structures and on the perfect cell, with the atoms held. Those are the states that were stable in r²SCAN or might become so, and the hybrid hasn't tested any other charge. The valence-band top is the perfect cell's highest level, moved by r²SCAN's step from its k-point to the true top, and the gap of 3.8 eV is HSE06's by our DFT code.", "The remaining notes are on the crystal's structure and ground state.", "The gap in r²SCAN+rVV10 is typically 20 to 30% too narrow, by our tests."], "caution": "Some of these results are doubtful; see the notes after them.", "structure": {"cell": {"a": 6.419, "b": 16.696, "c": 8.745}, "sites": [["Na", "8g", 0.25, 0.0061, 0.25], ["C", "4e", 0, 0.25, 0.0371], ["C", "4e", 0, 0.25, 0.3585], ["C", "8h", 0, 0.1773, 0.279], ["O", "8h", 0, 0.0812, 0.6475], ["O", "8h", 0, 0.1078, 0.3363], ["N", "8h", 0, 0.1816, 0.1198], ["H", "4e", 0, 0.25, 0.4821], ["H", "8h", 0, 0.0964, 0.539], ["H", "8h", 0, 0.1307, 0.7064], ["H", "8h", 0, 0.1284, 0.0616], ["S", "4e", 0, 0.25, 0.8459], ["Cl", "4a", 0, 0, 0]], "relaxed_in": "r²SCAN+rVV10", "starting_structure": "a measured one from the Crystallography Open Database"}, "values": {"host_band_gap_eV": 3.85, "stable_charges": [0], "transition_levels": []}, "ground_state": {"method": "r²SCAN+rVV10", "program": "our DFT code", "energy_above_hull_meV_per_atom": 73, "magnetic_order": "none"}, "notes_on_the_results": {"notes": ["The defect is neutral at every Fermi level, with no level found in the gap. No positive state was found to be stable in the gap. No negative state was found to be stable in the gap.", "Counting from the valence-band top, the study from r²SCAN+rVV10's energies, in the same gap, has no level in the gap.", "At a charge of 0, its 2 nearest H (at first 0.98 Å away) move about 0.55 Å inwards, and two H have formed a bond of 0.75 Å.", "HSE06 often makes so wide a gap too narrow, by a few tenths of an eV or, in the widest, by over 2 eV, so levels may lie further from one edge or both than is given, and one just inside the true gap may be missed."]}, "run_times": {"this_property": ["Our DFT code, r²SCAN single point (42 atoms, 24 k-points): 13 s on 4 vCPUs (AMD EPYC).", "Our DFT code, r²SCAN single point (42 atoms, 96 k-points): 10 s on 16 vCPUs (AMD EPYC).", "Our DFT code, r²SCAN single point with band energies (42 atoms, 24 k-points, bands at 46 k-points): 16 s on 16 vCPUs (AMD EPYC).", "Our DFT code, r²SCAN single point with band energies (42 atoms, 24 k-points, bands at 4 k-points): 13 s on 4 vCPUs (AMD EPYC).", "Our DFT code, HSE06 single point (42 atoms, 16 k-points): 80 s on 16 vCPUs (AMD EPYC).", "Our DFT code, r²SCAN single point with band energies (42 atoms, 48 k-points, bands at 4 k-points): 7 s on 16 vCPUs (AMD EPYC).", "Our DFT code, r²SCAN DFPT Γ-point phonons, permittivity and Born charges with their ground state (42 atoms, 24 k-points, further k-points of its own for the field's response): 86 s on 16 vCPUs (AMD EPYC).", "pydefect, finite-size charge corrections, 10 runs: 2 to 4 s each on 4 vCPUs, summing to 24 s.", "Its runs, timed or not, include those on the perfect crystal, and the semilocal search for the defect's structures."]}}